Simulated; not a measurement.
{"formula": "C2H8N6NiS2", "space_group": "P2_1/c", "property": "relaxed structure and formation energy", "method": {"name": "r²SCAN+rVV10", "program": "dft", "known_error": "On molecular and organic crystals with hydrogen in our tests, none with a Hubbard U, it put 14 formation energies 0.1 eV per atom below their measured enthalpies, and made volumes 5% too small, on average. Its competing phases and elements may have used any of our builds. Put on one zero, their energies agreed within 0.13 meV per atom in nine of ten, but about one magnetic run in fifty ended in another state."}, "notes": ["The hull is built from a list of measured and predicted phases of these elements, in the same method. Most of those were relaxed by a learned potential and then loosely by DFT, which in a few left the potential's cell as it was.", "In our tests the cohesive energies of 22 transition metals missed by 0.4 eV per atom on average, and a compound carries its elements' errors in proportion.", "The formation energy leaves out zero-point energy, which matters with so much hydrogen, and in our tests those of compounds rich in N–H bonds lay 0.06 to 0.19 eV per atom below their measured enthalpies.", "The cohesive energy is relative to free atoms, and not to free molecules.", "An organic compound can lie far above the hull and still keep, since its bonds change only over high barriers.", "The groups are judged by their atoms' distances, and leave out bonds to metals.", "A label such as N1 counts that element's sites, in the structure's order.", "The formation energy is relative to ferromagnetic fcc Ni, graphite, N₂ molecules, H₂ molecules and orthorhombic S₈.", "Our list of phases has no other structure of this formula, so none was compared."], "caution": "Some of these results are doubtful; see the notes after them.", "structure": {"cell": {"a": 9.28, "b": 6.819, "c": 5.881, "beta": 97.11}, "sites": [["Ni", "2a", 0, 0, 0], ["C", "4e", 0.3101, 0.044, 0.1588], ["N", "4e", 0.1616, 0.5826, 0.3558], ["N", "4e", 0.3069, 0.5414, 0.4604], ["N", "4e", 0.4365, 0.1098, 0.2684], ["H", "4e", 0.1546, 0.7319, 0.3285], ["H", "4e", 0.1537, 0.5195, 0.1962], ["H", "4e", 0.4393, 0.1664, 0.4271], ["H", "4e", 0.4679, 0.5807, 0.2974], ["S", "4e", 0.1519, 0.0837, 0.2899]], "relaxed_in": "r²SCAN+rVV10", "before_relaxation": {"source": "a measured one from the Crystallography Open Database", "space_group": "P2_1/c", "cell": {"a": 9.381, "b": 6.941, "c": 6.057, "beta": 94.5}, "sites": [["Ni", "2a", 0, 0, 0], ["C", "4e", 0.3032, 0.0393, 0.155], ["N", "4e", 0.1653, 0.5711, 0.3553], ["N", "4e", 0.3068, 0.5307, 0.4574], ["N", "4e", 0.4254, 0.0897, 0.2707], ["H", "4e", 0.159, 0.696, 0.319], ["H", "4e", 0.17, 0.515, 0.227], ["H", "4e", 0.416, 0.158, 0.39], ["H", "4e", 0.493, 0.584, 0.293], ["S", "4e", 0.1439, 0.0716, 0.2859]]}}, "values": {"formation_energy_eV_per_atom": -0.133, "energy_above_hull_meV_per_atom": 165, "cohesive_energy_eV_per_atom": 4.02, "band_gap_eV": 1.78, "gap_is_direct": false, "least_direct_gap_eV": 1.84, "density_g_per_cm3": 2.15, "volume_Å3_per_atom": 9.72, "magnetic_order": "none", "covalent_groups_of_non_metals_per_formula_unit": {"CH4N3S": 2}, "dimensions_of_bonding": 0, "is_polar": false, "nearest_neighbours_Å": {"N–H": 1.01, "C–N": 1.3, "C–S": 1.76, "Ni–N": 1.9}, "neighbours": {"Ni": "2 N at 1.90 Å (180° apart) and 2 S at 2.15 Å [NiN₂S₂ square]", "C": "2 N at 1.30 and 1.34 Å (120° apart) and 1 S at 1.76 Å", "N1": "2 H at 1.03 Å (106° apart), 1 N at 1.44 Å and 1 Ni at 1.90 Å (N–N–Ni 120°)", "N2": "1 C at 1.30 Å and 1 N at 1.44 Å (C–N–N 113°)", "N3": "2 H at 1.01 and 1.03 Å (120° apart) and 1 C at 1.34 Å", "H1 and H2": "1 N at 1.03 Å, facing 1 S at 2.41 to 2.49 Å (N–H···S 171 to 176°)", "H3": "1 N at 1.01 Å, facing 1 N at 2.52 Å (N–H···N 165°)", "H4": "1 N at 1.03 Å, facing 1 N at 1.89 Å (N–H···N 171°)", "S": "1 C at 1.76 Å and 1 Ni at 2.15 Å (C–S–Ni 96°)"}, "lowest_mixture_of_other_formulas": [{"formula": "C3H6N6", "space_group": "P2_1/c", "share_of_atoms": 0.526, "formation_energy_eV_per_atom": -0.23}, {"formula": "NH3", "space_group": "P2_13", "share_of_atoms": 0.281, "formation_energy_eV_per_atom": -0.365, "structure_is_from": "the Materials Project"}, {"formula": "NiS2", "space_group": "Pa-3", "share_of_atoms": 0.158, "formation_energy_eV_per_atom": -0.46, "structure_is_from": "the Materials Project"}, {"formula": "N2", "space_group": "P4_2/mnm", "share_of_atoms": 0.035, "formation_energy_eV_per_atom": -0.047, "structure_is_from": "the Materials Project"}], "energy_above_that_mixture_meV_per_atom": 165}, "measured": ["Measured at an unlisted temperature: a = 9.381 Å, b = 6.941 Å, c = 6.057 Å and β = 94.50° (Burrows et al., CrystEngComm, 2002; COD 7216582). The relaxed volume is 6.1% smaller. In the measured cell, the relaxed fractional coordinates put every atom but H within 0.18 Å of its measured place, and every H within 0.31 Å. A measured place of H is often rough, above all where it was found with X-rays, which hardly see H and put it too near the atom that it is bonded to.", "Measured: volume 10.35 Å³/atom (293 K, diffraction)."], "notes_on_the_results": {"notes": ["DFT reaches this structure both by itself and after a learned potential has taken the relaxation's first steps. No distortion of lower symmetry was looked for, except any that an order of spins or orbitals brings, so the crystal may be unstable against one.", "Its volume ends 6% smaller than in the measured structure from which it began. The calculation leaves out thermal and zero-point expansion.", "Through its 2 N and 2 S, Ni shares corners with 2 C. Through its 2 N and 1 S, C shares a corner with 1 Ni.", "The strongest bonds, judged by their lengths, form separate NiC₂N₆H₈S₂ groups, and the shortest contact between those is N–H at 1.89 Å. Between atoms other than H it is N–N at 2.91 Å.", "The relaxed crystal is itself among the listed phases, and the Materials Project or the COD lists a sample in its space group.", "No moments survive from a start with parallel spins.", "The band gap is indirect, from the zone-boundary point k = (0, 0.5, 0.5) to a point near k = (0, 0, 0.43). The least direct gap lies at a point near k = (0.03, 0.28, 0.39). Here k is in the reciprocal axes of the conventional cell.", "In our tests on crystals of molecules, so narrow a gap in r²SCAN+rVV10 was typically 40 to 50% narrower than HSE06's."]}, "run_times": {"relaxation_and_ground_state": ["The learned potential PET-OMat, first guess at the structure, which DFT may not use (38 atoms): 23 s on 4 vCPUs (AMD EPYC).", "r²SCAN+rVV10 single point, 2 runs (38 atoms, 24 k-points, spin-polarised): 9 s each on 16 vCPUs (AMD EPYC).", "r²SCAN+rVV10 relaxation, 4 runs (38 atoms): from 13 s (24 k-points, 6 steps) to 23 s (24 k-points, 15 steps) on 16 vCPUs (AMD EPYC), summing to 66 s.", "r²SCAN+rVV10 single point with band energies, 3 runs (38 atoms, 24 k-points): from 8 s (bands at 37 k-points) to 14 s (bands at 88 k-points) on 16 vCPUs (AMD EPYC), summing to 35 s.", "Together these used 33 vCPU-minutes."]}}